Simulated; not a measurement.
{"formula": "Na5Zr2F13", "space_group": "C2/m", "property": "Seebeck coefficient against doping and temperature", "of": {"carriers": "electrons"}, "method": {"name": "Boltzmann equation at a constant relaxation time, on r²SCAN's bands with spin–orbit coupling", "program": "The DFT code and BoltzTraP2 26.3.1", "known_error": "In our only tests with gaps over 1 eV in r²SCAN, on three oxides and TiCoSb, whose gaps reach 2.2 eV, it fell short of all 14 measured coefficients, typically by a third. Our checks add no k-points between the lines that a note describes, so a value can occasionally be off by several times what they show, above all where many bands cross near an edge, as in a supercell."}, "notes": ["Each mass is that of one parabolic band with as many electrons and the same conductivity or Seebeck coefficient.", "While one sign of carrier conducts, the coefficient depends on how the relaxation time changes with energy, and not on its length. The second set of values has scattering in proportion to the density of states, which in doped crystals missed measurements by more, nearly always falling short, and sometimes had the wrong sign.", "Doping only moves the Fermi level in the static crystal's bands, which is crude at 10²¹ per cm³. Phonon drag and polarons are left out, and whether the crystal can be so doped or so heated isn't calculated.", "The remaining notes are on the crystal's structure and ground state.", "The gap of a halide in r²SCAN is typically 25 to 35% too narrow, by our tests."], "caution": "Some of these results are doubtful; see the notes after them.", "structure": {"cell": {"a": 11.559, "b": 5.485, "c": 8.403, "beta": 97.22}, "sites": [["Na", "2a", 0, 0, 0], ["Na", "4i", 0.1642, 0, 0.4278], ["Na", "4i", 0.2778, 0, 0.8454], ["Zr", "4i", 0.4266, 0, 0.255], ["F", "2d", 0, 0.5, 0.5], ["F", "8j", 0.0623, 0.261, 0.249], ["F", "8j", 0.134, 0.2729, 0.9312], ["F", "8j", 0.1821, 0.2616, 0.6431]], "relaxed_in": "r²SCAN", "starting_structure": "a calculated one from the Materials Project"}, "values": {"net_doping_per_cm3": [1e+18, 1e+19, 1e+20, 1e+21], "seebeck_coefficient_microvolt_per_K": {"300 K": [-724, -525, -328, -136], "600 K": [-777, -578, -380, -180], "900 K": [-806, -608, -409, -210]}, "seebeck_coefficient_with_scattering_by_density_of_states_microvolt_per_K": {"300 K": [-681, -483, -288, -109], "600 K": [-751, -553, -354, -158], "900 K": [-787, -588, -390, -191]}, "seebeck_coefficient_by_axis_microvolt_per_K": {"best conducting": {"300 K": [-734, -536, -338, -145], "600 K": [-782, -583, -385, -184], "900 K": [-808, -609, -411, -210]}, "second": {"300 K": [-703, -505, -306, -108], "600 K": [-760, -562, -364, -166], "900 K": [-800, -601, -403, -206]}, "third": {"300 K": [-649, -451, -254, -82], "600 K": [-754, -555, -358, -176], "900 K": [-816, -618, -420, -230]}}, "conductivity_over_relaxation_time_1e18_per_ohm_m_s": {"300 K": [0.0051, 0.051, 0.51, 4.6], "600 K": [0.0036, 0.036, 0.36, 3.2], "900 K": [0.0025, 0.025, 0.25, 2.3]}, "conductivity_over_relaxation_time_by_axis_1e18_per_ohm_m_s": {"best conducting": {"300 K": [0.011, 0.11, 1.1, 11], "600 K": [0.0084, 0.084, 0.83, 7.7], "900 K": [0.0059, 0.059, 0.59, 5.4]}, "second": {"300 K": [0.0037, 0.036, 0.36, 2.9], "600 K": [0.0022, 0.022, 0.21, 1.8], "900 K": [0.0014, 0.014, 0.14, 1.3]}, "third": {"300 K": [0.00055, 0.0054, 0.05, 0.28], "600 K": [0.00025, 0.0025, 0.025, 0.2], "900 K": [0.00017, 0.0017, 0.017, 0.15]}}, "fermi_level_above_the_conduction_band_bottom_eV": {"300 K": [-0.16, -0.1, -0.04, 0.04], "600 K": [-0.37, -0.25, -0.13, 0.0], "900 K": [-0.61, -0.43, -0.25, -0.06]}, "conductivity_mass_in_electron_masses": {"300 K": [5.5, 5.5, 5.6, 6.2], "600 K": [7.8, 7.8, 7.9, 8.7], "900 K": [11, 11, 11, 12]}, "seebeck_mass_in_electron_masses": {"300 K": [5.9, 5.9, 5.9, 5.3], "600 K": [4.5, 4.5, 4.4, 4.0], "900 K": [3.8, 3.8, 3.7, 3.5]}, "highest_power_factor_over_relaxation_time_1e10_W_per_m_K2_s": {"300 K": 9.0, "600 K": 11, "900 K": 10}, "doping_at_that_power_factor_per_cm3": {"300 K": 6e+20, "600 K": 9e+20, "900 K": 1e+21}, "seebeck_coefficient_at_that_power_factor_microvolt_per_K": {"300 K": -176, "600 K": -194, "900 K": -210}, "gap_of_these_bands_eV": 7.03}, "ground_state": {"method": "r²SCAN", "program": "dft", "energy_above_hull_meV_per_atom": 0, "magnetic_order": "none"}, "notes_on_the_results": {"notes": ["The electrons are so heavy that they may hop rather than move in bands, which the calculation assumes.", "The bands have a gap of 7.03 eV, against a gap of 7.04 eV without spin–orbit coupling.", "Within 0.3 eV of their bottom, the conduction bands have minima at Γ (one valley), at Γ (one valley, 0.17 eV higher), at the zone-boundary point k = (1, 0, −0.5) (one valley, 0.28 eV higher) and at the zone-boundary point k = (0, 0, 0.5) (one valley, 0.29 eV higher). Here k is in the reciprocal axes of the conventional cell. Valleys with a barrier of under 15 meV between them count as one. Where two bands cross, the interpolation can make the crossing look like a valley.", "The sums count the calculated bands' states within 1.2 eV of the band edges, with BoltzTraP2's limit on the Fermi function's argument (fd._FD_XMAX) set to 60. For the second set, our script finds the mean squared velocity at each energy in bins of 0.005 meV, on up to eight randomly shifted k-meshes.", "BoltzTraP2 interpolated the bands from 351 k-points that symmetry leaves distinct, and misses further points near the edges by about 1 meV. The crystal's lattice planes lie up to 8.3 Å apart, so each k-point near a band edge was put on a line of 12 across the zone, at right angles to those planes. As a check, the sums were repeated with lines of half as many, and with a Fourier series that is smoother from one line to the next, each time with other random shifts. That changes the given tables of Seebeck coefficients and conductivities by 1% or less, with a coefficient's size taken as at least 86 μV/K and at most 500.", "The values without an axis are for grains of all orientations side by side. In so low a symmetry the axes are the conductivity's principal ones, which are found anew at each doping and temperature. It can conduct under 5% as well along the third as it does at best, so the coefficient there is of little use.", "The highest power factor is sought among the dopings of 10¹⁷ to 10²¹ per cm³ that give the coefficient the carriers' own sign, and leave the Fermi level within 0.5 eV of the gap. At 900 K it is still rising at one of those limits.", "The remaining notes are on the crystal's structure and ground state.", "Learned potentials relaxed some other structures of this formula and put them higher, and DFT didn't calculate them, so one may still be lower."]}, "run_times": {"this_property": ["r²SCAN+SOC single point with band energies, 2 runs (20 atoms, 36 k-points): 27 s (bands at 53 k-points) and 40 s (bands at 102 k-points) on 16 vCPUs (AMD EPYC).", "r²SCAN+SOC single point with band energies, 2 runs (20 atoms, 36 k-points, bands at 121 k-points): 78 to 98 s each on 16 vCPUs (Intel Xeon).", "BoltzTraP2, band interpolation and Boltzmann transport, 3 runs (20 atoms, 23 bands): from 25 s to 35 s (both of those: 351 irreducible k-points) on 4 vCPUs (AMD EPYC), summing to 95 s.", "BoltzTraP2, band interpolation and search for valleys (20 atoms, 23 bands, 115 irreducible k-points): 2 s on 4 vCPUs (AMD EPYC).", "Together these used 71 vCPU-minutes."]}}